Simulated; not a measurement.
{"formula": "Sr5Sb3", "space_group": "P6_3/mcm", "property": "magnetic ground state among collinear orders", "method": {"name": "r²SCAN+rVV10", "program": "dft", "known_error": "On metals with no moment on V to Ni or in an f shell in our tests, it told rightly whether a magnet has a net moment or is an antiferromagnet in 4 of 7, gave moments to 7 of 18 that have no magnetic order, and made weak magnets' moments several times too large. Its competing phases and elements may have used one too. Put on one zero, their energies agreed within 0.13 meV per atom in nine of ten, but about one magnetic run in fifty ended in another state."}, "notes": ["The moments are spins alone, and a site's is that within a sphere whose radius is about 0.4 of its atom's shortest bond.", "A label such as Sr2 counts that element's sites, in the structure's order.", "The values with spin–orbit coupling rest on a further run, with no atom moved and the spins started along c. All the others leave it out.", "The polarisation is averaged over about 0.1 eV.", "r²SCAN+rVV10 can give a metal moments that are too large, or that the real one lacks, and can choose the wrong order."], "caution": "Some of these results are doubtful; see the notes after them.", "values": {"magnetic_order": "ferromagnetic", "kind_of_order_is_decided_in_this_method": false, "net_moment_μB_per_formula_unit": 0.98, "magnetisation_T": 0.039, "site_moments_μB": {"Sr2": 0.06}, "with_spin_orbit": {"net_spin_moment_μB_per_formula_unit": 0.96}, "without_it_on_the_same_k_points": {"net_spin_moment_μB_per_formula_unit": 0.96}, "list_of_orders": [{"order": "parallel spins", "energy_meV_per_magnetic_atom": 0}, {"order": "no moments", "energy_meV_per_magnetic_atom": 47}]}, "structure": {"cell": {"a": 9.525, "c": 7.377}, "sites": [["Sr", "4d", "1/3", "2/3", 0], ["Sr", "6g", 0.2533, 0, 0.25], ["Sb", "6g", 0.6102, 0, 0.25]], "relaxed_in": "r²SCAN+rVV10", "starting_structure": "a calculated one from the Materials Project"}, "ground_state": {"method": "r²SCAN+rVV10", "program": "dft", "energy_above_hull_meV_per_atom": 0}, "notes_on_the_results": {"notes": ["By their coarse meshes of k-points, the list's energies can be several meV off.", "The magnetic order is undecided, since a rougher run with opposed spins, which are slight within the atomic spheres, ended near or below parallel spins and wasn't followed up. The values are for the lowest of the other states.", "No state is clearly lower than this one, of those found from seven collinear starts. The list's distances and energies, per magnetic atom, are from rougher runs with fewer k-points, on the structure relaxed from parallel spins. With the two compared states relaxed and with the full k-points, the best other state lies 45 meV per magnetic atom higher. Most of the moment lies outside the spheres of the atoms that count as magnetic, so these energies aren't couplings between those atoms' spins. One rougher run, whose opposed spins are slight within the atomic spheres, ended 1.6 meV per magnetic atom below parallel spins, and isn't counted among the other states. So their lead may be smaller. The atoms that count as magnetic here are 3/5 of the Sr.", "The majority spin has a gap of 0.34 eV, with the Fermi level within 0.05 eV of its lower edge.", "The ground state's bands, in r²SCAN+rVV10, touch or overlap only slightly, and that functional can close a real gap."]}}